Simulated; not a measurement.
{"formula": "Ba2GaGeN", "space_group": "P2_1/m", "property": "relaxed structure and formation energy", "method": {"name": "r²SCAN+rVV10", "program": "dft", "known_error": "On compounds with a large volume per atom in our tests, it missed measured formation enthalpies by 0.06 eV per atom and volumes by 1.7% on average. Its competing phases and elements may have used one too. Put on one zero, their energies agreed within 0.13 meV per atom in nine of ten, but about one magnetic run in fifty ended in another state."}, "notes": ["A learned potential took the relaxation's first steps, and DFT finished it. No distortion of lower symmetry was looked for, except any that an order of spins or orbitals brings, so the crystal may be unstable against one.", "The hull is built from a list of measured and predicted phases of these elements, in the same method. Most of those were relaxed by a learned potential and then loosely by DFT, which in a few left the potential's cell as it was.", "A label such as Ba1 counts that element's sites, in the structure's order.", "The formation energy is relative to bcc Ba, α-Ga, diamond Ge and N₂ molecules.", "Our list of phases has no other structure of this formula, so none was compared."], "caution": "Some of these results are doubtful; see the notes after them.", "structure": {"cell": {"a": 7.246, "b": 4.184, "c": 9.265, "beta": 108.86}, "sites": [["Ba", "2e", 0.1887, 0.25, 0.3819], ["Ba", "2e", 0.2033, 0.25, 0.9609], ["Ga", "2e", 0.5398, 0.25, 0.754], ["Ge", "2e", 0.6575, 0.25, 0.297], ["N", "2e", 0.8146, 0.25, 0.8281]], "relaxed_in": "r²SCAN+rVV10", "before_relaxation": {"source": "a measured one from the Crystallography Open Database", "space_group": "P2_1/m", "cell": {"a": 7.249, "b": 4.21, "c": 9.314, "beta": 108.87}, "sites": [["Ba", "2e", 0.1892, 0.25, 0.3827], ["Ba", "2e", 0.2038, 0.25, 0.9616], ["Ga", "2e", 0.5391, 0.25, 0.7536], ["Ge", "2e", 0.6597, 0.25, 0.2966], ["N", "2e", 0.815, 0.25, 0.826]]}}, "values": {"formation_energy_eV_per_atom": -0.789, "energy_above_hull_meV_per_atom": 0, "cohesive_energy_eV_per_atom": 4.06, "band_gap_eV": 0.1, "gap_is_direct": false, "least_direct_gap_eV": 0.48, "density_g_per_cm3": 5.39, "volume_Å3_per_atom": 26.58, "magnetic_order": "none", "dimensions_of_bonding": 3, "is_polar": false, "nearest_neighbours_Å": {"Ga–N": 1.89, "Ga–Ge": 2.49, "Ba–N": 2.68}, "neighbours": {"Ba1": "2 N at 2.85 Å (94° apart), 3 Ga (2 at 3.38 and 1 at 3.56 Å) and 4 Ge (2 at 3.51, 1 at 3.67 and 1 at 3.73 Å)", "Ba2": "3 N (1 at 2.68 and 2 at 2.89 Å), 3 Ga (2 at 3.41 and 1 at 3.56 Å) and 2 Ge at 3.56 Å [1 more Ge at 3.73 Å]", "Ga": "1 N at 1.89 Å, 2 Ge at 2.49 Å and 6 Ba (2 at 3.38, 2 at 3.41 and 2 at 3.56 Å)", "Ge": "2 Ga at 2.49 Å (114° apart) and 7 Ba at 3.51 to 3.73 Å", "N": "1 Ga at 1.89 Å and 5 Ba (1 at 2.68, 2 at 2.85 and 2 at 2.89 Å) [NGaBa₅ octahedron, angles 86 to 95°]"}, "shortest_distances_of_other_pairs_Å": {"Ba–Ba": 3.87}, "lowest_mixture_of_other_formulas": [{"formula": "Ba3Ga2Ge2", "space_group": "Immm", "share_of_atoms": 0.467, "formation_energy_eV_per_atom": -0.696, "structure_is_by_analogy": true}, {"formula": "Ba3Ga2N4", "space_group": "Pnna", "share_of_atoms": 0.3, "formation_energy_eV_per_atom": -0.792, "structure_is_from": "the Materials Project"}, {"formula": "Ba3Ge2N2", "space_group": "P2_1/m", "share_of_atoms": 0.233, "formation_energy_eV_per_atom": -0.808, "structure_is_from": "the Materials Project"}], "energy_above_that_mixture_meV_per_atom": -38}, "measured": ["Measured at an unlisted temperature: a = 7.249 Å, b = 4.210 Å, c = 9.314 Å and β = 108.87° (Clarke and DiSalvo, Journal of Alloys and Compounds, 1997; COD 1005040). The relaxed volume is 1.2% smaller. In the measured cell, the relaxed fractional coordinates put every atom within 0.03 Å of its measured place.", "Measured: volume 26.90 Å³/atom (diffraction)."], "notes_on_the_results": {"notes": ["With a gap as narrow as this crystal's, r²SCAN+rVV10 can put the wrong valley lowest, as it does in Ge.", "Through its 2 N, Ba1 shares an edge with 1 Ba, and corners with 6 Ba (Ba–N–Ba 94 to 177°). Through its 3 N, Ba2 shares edges with 3 Ba, and corners with 6 Ba (Ba–N–Ba 93 to 177°). That count leaves out Ga and Ge.", "The relaxed crystal is itself among the listed phases, one from the Materials Project, and the Materials Project or the COD lists a sample in its space group.", "No moments survive from a start with parallel spins.", "The band gap is indirect, from Γ to a point near k = (0.49, 0.45, −0.46). The least direct gap lies at Γ. Here k is in the reciprocal axes of the conventional cell.", "In r²SCAN+rVV10, a gap as narrow as this crystal's is often half the real one, or less."]}, "run_times": {"relaxation_and_ground_state": ["r²SCAN+rVV10 single point, 4 runs (10 atoms): from 9 s (50 k-points, light settings) to 16 s (144 k-points) on 4 vCPUs (AMD EPYC), summing to 52 s.", "r²SCAN+rVV10 relaxation (10 atoms, 72 k-points, 6 steps): 12 s on 16 vCPUs (AMD EPYC).", "r²SCAN+rVV10 single point with band energies, 2 runs (10 atoms, 96 k-points): 7 s (bands at 22 k-points) and 9 s (bands at 160 k-points) on 16 vCPUs (AMD EPYC).", "r²SCAN+rVV10 single point with band energies (10 atoms, 96 k-points, bands at 15 k-points): 15 s on 4 vCPUs (AMD EPYC).", "Together these used 12 vCPU-minutes."]}}